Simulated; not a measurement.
{"formula": "C26H36Cd2N2S6", "space_group": "P-1", "property": "spin–orbit splittings at the band edges", "method": {"name": "r²SCAN with spin–orbit coupling", "program": "dft", "known_error": "In our tests on 11 semiconductors with no atom heavier than tellurium, r²SCAN's split-off energies were typically 5% under the measured ones (in Carrier and Wei, arXiv:cond-mat/0403409), while its gaps are usually too narrow, and its spin splittings have had only one test against measurement (Sakano et al., arXiv:1205.3005)."}, "notes": ["The bands, and so the gap, were made self-consistent with spin–orbit coupling, with no atom moved.", "The crystal has an inversion, which with time reversal keeps every level twofold, so no band's spins are split.", "Coordinates of k are in the reciprocal axes of the conventional cell.", "The remaining notes are on the crystal's structure and ground state.", "The gap in r²SCAN+rVV10 is typically 20 to 30% too narrow, by our tests."], "caution": "The crystal's structure or ground state is in some doubt; see the notes after the results.", "structure": {"cell": {"a": 8.664, "b": 9.319, "c": 11.225, "alpha": 105.24, "beta": 107.44, "gamma": 102.08}, "sites": [["N", "2i", 0.1419, 0.0478, 0.2813], ["H", "2i", 0.0521, 0.8782, 0.8257], ["H", "2i", 0.0116, 0.1878, 0.8032], ["H", "2i", 0.1059, -0.0281, 0.7177], ["H", "2i", 0.0283, 0.8972, 0.0805], ["H", "2i", 0.0386, 0.2235, 0.3509], ["H", "2i", 0.1229, 0.4206, 0.1917], ["H", "2i", 0.1342, 0.501, 0.8345], ["H", "2i", 0.1941, 0.8472, 0.185], ["H", "2i", 0.1132, 0.9517, 0.427], ["H", "2i", 0.2471, 0.1501, 0.4914], ["H", "2i", 0.2507, 0.5959, 0.4593], ["H", "2i", 0.3348, 0.8067, 0.7726], ["H", "2i", 0.2278, 0.1547, 0.1584], ["H", "2i", 0.3124, 0.2719, 0.3309], ["H", "2i", 0.3686, 0.7229, 0.9648], ["H", "2i", 0.3219, 0.9945, 0.4225], ["H", "2i", 0.4446, 0.6462, 0.3459], ["H", "2i", 0.386, 0.111, 0.2742], ["Cd", "2i", 0.4031, 0.3669, 0.829], ["C", "2i", -0.0052, 0.1101, 0.2716], ["C", "2i", 0.069, 0.455, 0.1072], ["C", "2i", 0.0764, 0.5002, 0.9078], ["C", "2i", 0.0844, 0.8891, 0.1782], ["C", "2i", 0.1477, 0.4541, 0.0152], ["C", "2i", 0.2119, 1.0354, 0.4161], ["C", "2i", 0.2773, 0.1547, 0.2598], ["C", "2i", 0.3599, 0.5532, 0.4775], ["C", "2i", 0.407, 0.8929, 0.8719], ["C", "2i", 0.3858, 0.4711, 0.5663], ["C", "2i", 0.4273, 0.8449, 0.9812], ["C", "2i", 0.4788, 0.0497, 0.8887], ["C", "2i", 0.4707, 0.581, 0.4128], ["S", "2i", 0.2351, 0.4341, 0.6397], ["S", "2i", 0.3243, 0.3835, 0.0348], ["S", "2i", 0.4504, 0.1082, 0.7481]], "relaxed_in": "r²SCAN+rVV10", "starting_structure": "a measured one from the Crystallography Open Database"}, "values": {"r²SCAN_gap_without_the_coupling_eV": 2.9, "r²SCAN_gap_with_the_coupling_eV": 2.9, "valence_top_at": "zone-boundary point k = (−0.5, 0.5, 0.5)", "conduction_bottom_at": "zone-boundary point k = (−0.5, 0.5, 0.5)", "valence_spin_splitting_meV": 0, "valence_spin_splitting_coefficient_α_eV_Å": 0, "conduction_spin_splitting_meV": 0, "conduction_spin_splitting_coefficient_α_eV_Å": 0}, "ground_state": {"method": "r²SCAN+rVV10", "program": "dft", "energy_above_hull_meV_per_atom": 146, "magnetic_order": "none"}, "notes_on_the_results": {"notes": ["Without the coupling, neither edge is a threefold level that lies clear of the other bands, so no split-off energy is given.", "The remaining notes are on the crystal's structure and ground state.", "The crystal's relaxation moved far from the starting structure.", "Its volume ends 6% smaller than in the measured structure from which it began."]}, "run_times": {"this_property": ["r²SCAN single point, 2 runs (72 atoms): 7 s (12 k-points) and 34 s (60 k-points) on 16 vCPUs (AMD EPYC).", "r²SCAN single point with band energies, 2 runs (72 atoms, 12 k-points): 23 s (bands at 39 k-points) and 30 s (bands at 69 k-points) on 16 vCPUs (AMD EPYC).", "r²SCAN+SOC single point with band energies (72 atoms, 12 k-points, with a search for the band edges over many further k-points): 36 s on 16 vCPUs (AMD EPYC).", "Together these used 35 vCPU-minutes."]}}